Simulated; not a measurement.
{"formula": "Zr6AgIn", "space_group": "Pm-3", "property": "optical response and colour of a metal", "method": {"name": "r²SCAN", "program": "dft", "known_error": "In our tests on 21 metals, its reflectance near 633 nm missed the measured one by 4 percentage points in the median, but by 19 to 28 in copper, TiN and AuAl₂, and in an earlier test by 38 in VN."}, "notes": ["The spectrum is that of independent particles, without local fields or spin–orbit coupling. The free electrons' damping isn't calculated, but taken as 0.1 eV. The transitions between bands are smeared by 0.1 eV, and their lifetimes, which would smooth peaks and dips, are left out.", "A reflectance is a flat surface's at normal incidence, and the colour is that of its mirror reflection in daylight. They and ε are means over polarisations. The film is free-standing and has that mean ε, and the sunlight is AM1.5G. The sphere is far smaller than the wavelength, and a value for a range is a mean over photon energy.", "The lowest plasmon is taken as the first energy at which ε₁ rises through zero with an ε₂ under 2, or under 5 if that zero is sharp. The strongest peak of energy loss can lie far higher. Over 8 eV ε₁ often grazes zero, so the plasmon can be many eV wide, and another zero could have counted. Its energy hasn't been tested against measurement."], "values": {"unscreened_plasma_energy_of_free_electrons_eV": 3.24, "lowest_plasmon_eV": 15.47, "interband_onset_eV": null, "reflectance_percent": {"450 nm": 61, "550 nm": 63, "633 nm": 72, "650 nm": 71}, "permittivity_at_633_nm": {"ε1": -17, "ε2": 23}, "interband_ε2": {"0.5 eV": 80, "0.75 eV": 82, "1 eV": 57, "1.25 eV": 49, "1.5 eV": 39, "2 eV": 20, "3 eV": 9.6, "5 eV": 6.7}, "plasmonic_quality_−ε1/ε2_at_633_nm": 0.74, "colour_CIELAB": {"L*": 84, "a*": 4, "b*": 3, "C*": 5}, "sunlight_absorbed_by_an_opaque_piece_percent": 32, "daylight_through_a_10_nm_film_percent": 23, "absorption_of_a_small_sphere_in_water_um2_per_um3": {"400 to 700 nm": 17, "700 to 1350 nm": 3.2}, "mean_interband_ε2_from_800_to_2500_nm": 61}, "structure": {"cell": {"a": 5.588}, "sites": [["Zr", "6f", 0.247, 0, 0.5], ["Ag", "1a", 0, 0, 0], ["In", "1b", 0.5, 0.5, 0.5]], "relaxed_in": "r²SCAN", "starting_structure": "a calculated one from the Alexandria database"}, "ground_state": {"method": "r²SCAN", "program": "dft", "energy_above_hull_meV_per_atom": 31, "magnetic_order": "none"}, "notes_on_the_results": {"notes": ["The mean ε₁ first rises through zero at 0.43 eV, but with an ε₂ of 91 that is too damped to count as a plasmon. The lowest zero that is sharp, or has little loss, is the plasmon at 15.47 eV.", "Up to 8 eV, the mean ε₂ of the transitions between bands has a local peak of 9.0 at 5.7 eV. It is already over 1 at 0.3 eV, the lowest energy that is looked at, so no onset is given. A clear window, in which it stays under 1 just above the plasmon, is looked for only where the plasmon lies under 5 eV.", "The absorption of a small sphere of it in water has no strong, clear peak between 0.5 and 5 eV, but rises to 56 μm² per μm³ by 5 eV. The sphere's plasmon needs ε₁ near −3.5 and a small ε₂."]}, "run_times": {"this_property": ["r²SCAN single point with independent-particle optics (8 atoms, 432 k-points, 133 bands, k·p interpolation between the k-points): 73 s on 4 vCPUs (AMD EPYC)."]}}